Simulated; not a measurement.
{"formula": "YAu2ZnGa2", "space_group": "P-3m1", "property": "optical response and colour of a metal", "method": {"name": "r²SCAN", "program": "dft", "known_error": "In our tests on 21 metals, its reflectance near 633 nm missed the measured one by 4 percentage points in the median, but by 19 to 28 in copper, TiN and AuAl₂, and in an earlier test by 38 in VN."}, "notes": ["The spectrum is that of independent particles, without local fields or spin–orbit coupling. The free electrons' damping isn't calculated, but taken as 0.1 eV. The transitions between bands are smeared by 0.1 eV, and their lifetimes, which would smooth peaks and dips, are left out.", "A reflectance is a flat surface's at normal incidence, and the colour is that of its mirror reflection in daylight. They and ε are means over polarisations. The film is free-standing and has that mean ε, and the sunlight is AM1.5G. The sphere is far smaller than the wavelength, and a value for a range is a mean over photon energy. The dip is the lowest clear local minimum from 390 to 750 nm, and its place is only rough.", "r²SCAN puts the filled d bands of Au too high, so any transitions from them begin too low, in a true metal by some tenths of an eV.", "The lowest plasmon is taken as the first energy at which ε₁ rises through zero with an ε₂ under 2, or under 5 if that zero is sharp. The strongest peak of energy loss can lie far higher. Over 8 eV ε₁ often grazes zero, so the plasmon can be many eV wide, and another zero could have counted. Its energy hasn't been tested against measurement."], "values": {"unscreened_plasma_energy_of_free_electrons_eV": 5.83, "least_unscreened_plasma_energy_over_polarisations_eV": 4.96, "polarisation_of_plasmon_and_onset": "across c", "lowest_plasmon_eV": 13.8, "interband_onset_eV": null, "reflectance_percent": {"450 nm": 46, "550 nm": 53, "633 nm": 59, "650 nm": 61}, "permittivity_at_633_nm": {"ε1": -6.5, "ε2": 14}, "dip_in_reflectance": {"wavelength_nm": 430, "reflectance_percent": 46}, "interband_ε2": {"0.5 eV": 57, "0.75 eV": 40, "1 eV": 27, "1.25 eV": 29, "1.5 eV": 26, "2 eV": 14, "3 eV": 15, "5 eV": 6.7}, "plasmonic_quality_−ε1/ε2_at_633_nm": 0.45, "colour_CIELAB": {"L*": 78, "a*": 3, "b*": 7, "C*": 8}, "sunlight_absorbed_by_an_opaque_piece_percent": 36, "daylight_through_a_10_nm_film_percent": 31, "width_of_hyperbolic_range_eV": 0.0, "absorption_of_a_small_sphere_in_water_um2_per_um3": {"400 to 700 nm": 18, "700 to 1350 nm": 4.4}, "mean_interband_ε2_from_800_to_2500_nm": 34}, "structure": {"cell": {"a": 4.38, "c": 6.729}, "sites": [["Y", "1a", 0, 0, 0], ["Au", "2d", "1/3", "2/3", 0.2989], ["Zn", "1b", 0, 0, 0.5], ["Ga", "2d", "1/3", "2/3", 0.7265]], "relaxed_in": "r²SCAN", "starting_structure": "a calculated one from the Alexandria database"}, "ground_state": {"method": "r²SCAN", "program": "dft", "energy_above_hull_meV_per_atom": 56, "magnetic_order": "none"}, "notes_on_the_results": {"notes": ["The free electrons' plasma energy is 5.83 eV (6.2 across c and 5.0 along c). The plasmon is given for light polarised across c, where the crystal conducts best. That polarisation's ε₁ first rises through zero at 2.79 eV, but with an ε₂ of 14 that is too damped to count as a plasmon. The lowest zero that is sharp, or has little loss, is the plasmon at 13.80 eV.", "Up to 8 eV, the mean ε₂ of the transitions between bands has a local peak of 16 at 3.2 eV. For light polarised across c, the ε₂ of the transitions between bands is already over 1 at 0.3 eV, the lowest energy that is looked at, so no onset is given. A clear window, in which it stays under 1 just above the plasmon, is looked for only where the plasmon lies under 5 eV.", "The absorption of a small sphere of it in water has no strong, clear peak between 0.5 and 5 eV, but rises to 78 μm² per μm³ by 5 eV. The sphere's plasmon needs ε₁ near −3.5 and a small ε₂.", "From 1.06 eV to 1.41 eV, ε₁ is negative for one polarisation and positive for another, and that is the widest of several such stretches. But to count as hyperbolic it has to be larger in size than ε₂ in both, and no such range is 0.05 eV wide. Within that stretch it comes nearest at 1.24 eV, where ε is −24 + 32i across c and 10 + 27i along c."]}, "run_times": {"this_property": ["r²SCAN single point with independent-particle optics (6 atoms, 700 k-points, 84 bands, k·p interpolation between the k-points): 64 s on 4 vCPUs (AMD EPYC)."]}}